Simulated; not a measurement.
{"formula": "Ba8RhAu2Sb", "space_group": "P2/m", "property": "Mössbauer parameters", "of": {"nucleus": "121Sb"}, "method": {"name": "r²SCAN", "program": "dft", "known_error": "In our tests its isomer shifts missed 16 measured ones by 0.5 mm/s on average, and its quadrupole couplings missed 83 measured ones of various elements, three of them Sb's, by 10% in the median."}, "notes": ["The parameters are for atoms at rest. Velocities are for the γ ray of 37.13 keV. The coupling is eQVzz, for the ground level's tabulated quadrupole moment Q of −543 mb (Stone, IAEA, INDC(NDS)-0833, 2021).", "The isomer shift is against InSb, from the density at the nucleus by a straight line that is fitted to the measured shifts of 16 sites. In our tests that line put InSb itself at +0.47 mm/s, and not at zero. How well it ranks similar crystals hasn't been tested.", "Spin–orbit coupling is left out, which can move the gradients at and beside Au and Sb. In our tests it moved some heavy elements' by next to nothing, and Bi's in Bi₂Se₃ by over half."], "structure": {"cell": {"a": 7.698, "b": 9.747, "c": 7.843, "beta": 90.17}, "sites": [["Ba", "2m", 0.2669, 0, 0.693], ["Ba", "2n", 0.2753, 0.5, 0.6649], ["Ba", "4o", 0.2124, 0.2238, 0.176], ["Rh", "1a", 0, 0, 0], ["Au", "2l", 0.5, 0.2453, 0.5], ["Sb", "1b", 0, 0.5, 0]], "relaxed_in": "r²SCAN", "starting_structure": "a calculated one from the Alexandria database"}, "values": {"sites": {"Sb": {"isomer_shift_mm_per_s": 0.75, "quadrupole_coupling_mm_per_s": -2.47, "Vzz_1e21_V_per_m2": 5.64, "asymmetry": 0.44, "Vzz_axis": "at 88° to its shortest bond (to Ba)"}}}, "ground_state": {"method": "r²SCAN", "program": "dft", "energy_above_hull_meV_per_atom": 70, "magnetic_order": "none"}, "notes_on_the_results": {"notes": ["By Löwdin's projections, Sb's valence shell holds 1.54 s and 4.02 p electrons, of which the p orbital along the axis of Vzz holds 1.34 electrons, and the two across it 1.34 each on average. These counts move charge from anions to cations, so they compare only between sites with like neighbours, and to about 0.03 electron. In our tests an imbalance of under 0.2 electron followed the gradient poorly. In a few test crystals an s electron was worth about −19 mm/s of shift, and a p electron +1."]}, "run_times": {"this_property": ["r²SCAN single point with electric field gradients, 2 runs (12 atoms): 12 s (150 k-points) and 36 s (336 k-points) on 16 vCPUs (AMD EPYC).", "r²SCAN single point (12 atoms, 150 k-points): 19 s on 16 vCPUs (AMD EPYC).", "Together these used 18 vCPU-minutes."]}}